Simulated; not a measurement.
{"material": "amorphous SiO₂/largely crystalline HfO₂ with an oxide layer of Tl", "family": "dipole layers between amorphous silica and largely crystalline hafnia", "design": {"dopant": "Tl", "codopant": null, "share": 50}, "added_cations_1e14_per_cm2": {"Tl": 7.26}, "method": "Learned potentials made this structure. NEP89 quenched the two films, and PET-MAD relaxed them, and then, with every mass set to 25 u, melted the middle of the stack at 5000 K, held it at 3200 K for 4.5 ps, cooled it to 1400 K in 9 ps and then to 100 K, and relaxed it. r²SCAN at 500 eV (PAW, Γ point, dipole correction) then relaxed it for up to 12 steps, towards 0.12 eV/Å. Atoms tagged 0 stayed where the potentials put them, and those tagged 2 moved as one body. The undoped stacks' and crystalline oxides' values were calculated beforehand in the DFT code, with the same PAW files. A threshold shift is the vacuum step of a blank, which is the same stack with a layer of HfO₂, less this stack's.", "check_against_measurements": "This method missed its check: for six elements, differences between mean shifts were 0.32 V off, where 0.25 was allowed and predicting no change gives 0.44. That supports a large change's direction, and not its size. The other quantities are unchecked. No measured shift was compared for Tl.", "limits": "There is no silicon channel, gate metal or fixed charge, and the layer was put at the interface by hand. The potentials have no explicit long-range electrostatics. PET-MAD's energies favour large dipoles more than r²SCAN's do, so it probably exaggerates differences between layers. The slab's free faces can set its gap. The melt's height is fixed by an assumed volume for each oxide, which the added thickness mostly repeats.", "note": "This is one small glass. Its step scatters from glass to glass by 0.6 to 1.2 V, depending on the layer, so only the mean of many is a prediction. A state's shares are as the DFT code divides it among the atoms, and another division would give other shares.", "zero_of_the_shifts": "The blank only adds HfO₂ to HfO₂, which should shift nothing, yet its vacuum step lies 0.26 ± 0.05 V from that of the stack with no layer, for an unknown cause. So the zero of these shifts is unsure by about that much, and those from the blank were mostly more negative than the measured ones.", "threshold_shift_of_all_cells_V": {"mean": -1.111, "standard_error": 0.082, "cells": 122, "mean_from_the_stack_with_no_layer": -0.859}, "r2SCAN": {"vacuum_step_hafnia_less_silica_eV": 1.002, "slab_gap_eV": 2.881, "highest_filled_state_shares": {"O": 0.59, "Si": 0.0, "Hf": 0.05, "Tl": 0.36}, "lowest_empty_state_shares": {"O": 0.58, "Si": 0.21, "Hf": 0.05, "Tl": 0.15}, "threshold_shift_V": -2.629, "largest_force_left_eV_per_angstrom": 0.064, "dopants": {"Tl": {"effective_coordination_number": 3.05, "oxygen_bond_angstrom": 2.51, "share_of_its_oxygens_on_Si": 0.12, "share_of_its_oxygens_on_Hf": 0.88}}, "Si_O_Si_bridges": 47, "oxygens_on_one_Si": 2, "O_O_bonds": 0}, "structure_from_the_learned_potentials": {"cell_angstrom": [10.5, 10.5, 29.0], "elements": "O O O Si O Si Si Si O O O O O O Si O Si Si O O O O O O Si O Si O O Si Si Si O Si O O O Si Si O O O O O O O O Si O O O Si O Si O O O O O O Si O Si O Si O Si O Si O Si O O O O O O O Hf O O O O O O Hf Hf Hf O Hf O Hf O O Hf O O O O O O O O O O Hf O O Hf O O O O Hf O Hf Hf O O O O Hf O Hf O O Hf O O O Hf Hf O O Hf Hf Hf Hf O Hf Hf O O Hf O Tl Tl O Tl Tl Tl Tl Tl O Tl O", "tags": "101000111111111001111000110001010101111100111011101011100000001001110000112112112122122211111222121211211222112211112222212112211111212222212221111111111111", "positions_angstrom": [[5.314, 7.79, 11.348], [4.009, 0.845, 5.684], [1.08, 1.818, 12.128], [4.506, 9.771, 5.799], [3.148, 3.468, 6.152], [2.521, 4.906, 6.748], [3.316, 4.872, 9.698], [8.994, 2.979, 9.195], [5.538, 10.302, 12.34], [9.859, 5.891, 10.707], [8.89, 2.118, 12.33], [9.901, 9.101, 13.111], [2.023, 5.333, 10.551], [8.581, 6.763, 12.88], [5.128, 1.331, 12.011], [4.399, 2.02, 8.044], [7.486, 9.611, 5.991], [3.868, 1.903, 9.562], [3.58, 1.387, 12.538], [2.741, 0.838, 10.111], [7.624, 8.919, 11.852], [7.993, 0.663, 5.849], [10.472, 0.589, 6.234], [8.596, 8.468, 5.576], [6.136, 9.195, 11.327], [7.26, 6.287, 10.454], [9.773, 7.464, 6.132], [3.448, 8.718, 5.088], [9.188, 4.302, 8.262], [2.265, 0.848, 11.68], [3.411, 1.947, 6.747], [8.426, 5.887, 11.479], [0.634, 7.739, 5.243], [10.347, 2.813, 11.925], [2.069, 1.305, 7.405], [1.712, 9.86, 11.999], [1.084, 7.336, 12.05], [8.408, 8.424, 13.189], [0.914, 6.466, 10.694], [7.641, 2.962, 10.136], [2.666, 6.396, 6.04], [0.243, 10.16, 8.629], [10.046, 8.824, 10.544], [3.248, 3.308, 9.998], [0.034, 4.074, 12.909], [9.349, 5.873, 6.059], [6.036, 9.724, 9.793], [0.46, 8.833, 11.924], [1.298, 7.476, 9.456], [8.902, 1.745, 8.128], [5.18, 1.62, 10.435], [9.834, 4.478, 6.773], [4.697, 5.471, 10.298], [7.603, 2.948, 11.77], [10.212, 3.006, 10.292], [1.863, 9.152, 6.928], [10.144, 7.732, 7.709], [6.03, 9.548, 5.218], [9.42, 3.087, 5.968], [0.948, 4.583, 6.922], [9.185, 1.55, 6.527], [3.348, 5.159, 8.105], [5.712, 6.705, 10.19], [7.209, 9.273, 7.553], [2.166, 7.961, 5.814], [6.26, 2.398, 12.531], [0.153, 8.571, 9.022], [7.906, 4.504, 12.217], [1.078, 0.036, 7.289], [4.611, 9.432, 7.397], [5.838, 8.989, 8.351], [5.655, 7.423, 8.74], [8.7, 2.607, 18.506], [4.541, 0.818, 16.344], [1.735, 4.291, 23.86], [5.923, 2.398, 18.278], [8.353, 7.905, 19.697], [4.174, 0.782, 23.91], [9.829, 0.876, 18.78], [8.614, 5.227, 18.808], [1.77, 2.544, 21.903], [0.966, 5.685, 17.972], [1.734, 0.791, 23.856], [6.987, 7.785, 23.86], [0.635, 0.789, 20.326], [5.612, 4.285, 22.386], [0.363, 4.287, 22.384], [8.28, 6.034, 23.484], [0.591, 4.245, 20.167], [7.183, 2.392, 19.817], [5.048, 4.272, 16.484], [1.951, 6.016, 19.742], [6.051, 6.296, 18.211], [4.177, 4.284, 23.91], [5.611, 0.783, 22.387], [9.424, 0.787, 23.912], [0.66, 9.894, 18.154], [1.772, 9.535, 21.902], [8.418, 0.755, 20.268], [9.427, 4.286, 23.91], [7.74, 8.738, 14.578], [0.691, 7.749, 20.19], [9.743, 2.538, 22.094], [3.437, 2.636, 18.178], [9.661, 4.17, 16.079], [8.278, 9.534, 23.486], [9.748, 9.539, 22.096], [4.495, 2.534, 22.097], [7.291, 9.596, 19.691], [0.732, 2.396, 18.19], [7.022, 6.036, 21.901], [9.746, 6.036, 22.091], [5.86, 7.832, 20.303], [4.673, 4.296, 18.502], [3.184, 4.293, 20.024], [10.12, 4.172, 18.091], [8.277, 2.536, 23.487], [4.496, 9.533, 22.094], [7.023, 9.53, 21.903], [6.986, 4.288, 23.857], [1.736, 7.784, 23.854], [4.557, 0.747, 18.406], [1.772, 6.032, 21.898], [9.64, 5.138, 14.393], [3.543, 6.076, 18.286], [4.497, 6.033, 22.094], [0.36, 0.789, 22.387], [3.159, 7.788, 20.132], [3.286, 9.326, 18.081], [6.099, 4.281, 20.133], [1.885, 9.456, 19.746], [2.056, 2.562, 19.761], [9.428, 7.784, 23.907], [5.854, 0.777, 20.202], [0.363, 7.785, 22.382], [5.615, 7.783, 22.387], [3.027, 6.033, 23.482], [3.026, 2.535, 23.485], [4.176, 7.783, 23.911], [7.299, 6.233, 19.812], [3.028, 9.532, 23.484], [7.02, 2.534, 21.904], [6.983, 0.784, 23.857], [4.563, 7.807, 18.745], [0.262, 6.496, 14.822], [1.968, 9.956, 16.103], [6.539, 2.32, 15.94], [3.095, 0.732, 19.836], [9.729, 7.774, 17.635], [2.383, 6.345, 15.881], [5.307, 9.145, 15.551], [3.1, 2.808, 15.698], [6.88, 5.687, 16.076], [8.398, 10.153, 17.998], [9.041, 0.056, 15.604], [5.793, 9.487, 18.267]]}, "structure_after_r2SCAN": {"cell_angstrom": [10.5, 10.5, 29.0], "elements": "O O O Si O Si Si Si O O O O O O Si O Si Si O O O O O O Si O Si O O Si Si Si O Si O O O Si Si O O O O O O O O Si O O O Si O Si O O O O O O Si O Si O Si O Si O Si O Si O O O O O O O Hf O O O O O O Hf Hf Hf O Hf O Hf O O Hf O O O O O O O O O O Hf O O Hf O O O O Hf O Hf Hf O O O O Hf O Hf O O Hf O O O Hf Hf O O Hf Hf Hf Hf O Hf Hf O O Hf O Tl Tl O Tl Tl Tl Tl Tl O Tl O", "tags": "101000111111111001111000110001010101111100111011101011100000001001110000112112112122122211111222121211211222112211112222212112211111212222212221111111111111", "positions_angstrom": [[5.423, 7.822, 11.369], [4.009, 0.845, 5.684], [1.142, 1.769, 12.079], [4.506, 9.771, 5.799], [3.148, 3.468, 6.152], [2.521, 4.906, 6.748], [3.361, 4.879, 9.703], [9.028, 2.977, 9.196], [5.662, 10.353, 12.325], [9.902, 5.935, 10.652], [8.978, 2.158, 12.301], [10.028, 9.131, 13.072], [2.038, 5.308, 10.502], [8.648, 6.862, 12.807], [5.227, 1.373, 12.007], [4.399, 2.02, 8.044], [7.486, 9.611, 5.991], [3.949, 1.916, 9.582], [3.674, 1.408, 12.508], [2.834, 0.836, 10.097], [7.75, 9.004, 11.742], [7.993, 0.663, 5.849], [10.472, 0.589, 6.234], [8.596, 8.468, 5.576], [6.229, 9.238, 11.308], [7.308, 6.288, 10.416], [9.773, 7.464, 6.132], [3.448, 8.718, 5.088], [9.188, 4.302, 8.262], [2.367, 0.838, 11.67], [3.411, 1.947, 6.747], [8.486, 5.944, 11.457], [0.634, 7.739, 5.243], [10.446, 2.809, 11.863], [2.069, 1.305, 7.405], [1.866, 9.831, 11.97], [1.209, 7.33, 11.999], [8.509, 8.515, 13.112], [0.964, 6.467, 10.658], [7.699, 3.006, 10.148], [2.666, 6.396, 6.04], [0.243, 10.16, 8.629], [10.155, 8.816, 10.546], [3.342, 3.32, 10.021], [0.172, 4.12, 12.746], [9.349, 5.873, 6.059], [6.027, 9.744, 9.772], [0.595, 8.829, 11.916], [1.356, 7.466, 9.396], [8.902, 1.745, 8.128], [5.28, 1.647, 10.422], [9.834, 4.478, 6.773], [4.721, 5.515, 10.303], [7.693, 3.005, 11.786], [10.291, 2.953, 10.221], [1.863, 9.152, 6.928], [10.144, 7.732, 7.709], [6.03, 9.548, 5.218], [9.42, 3.087, 5.968], [0.948, 4.583, 6.922], [9.185, 1.55, 6.527], [3.348, 5.159, 8.105], [5.762, 6.728, 10.206], [7.209, 9.273, 7.553], [2.166, 7.961, 5.814], [6.332, 2.467, 12.515], [0.196, 8.562, 9.018], [8.001, 4.56, 12.211], [1.078, 0.036, 7.289], [4.611, 9.432, 7.397], [5.838, 8.989, 8.351], [5.655, 7.423, 8.74], [9.01, 2.561, 18.329], [4.795, 0.734, 16.106], [2.062, 4.216, 23.633], [6.219, 2.322, 18.053], [8.648, 7.843, 19.445], [4.501, 0.707, 23.683], [10.132, 0.819, 18.566], [8.906, 5.183, 18.564], [2.098, 2.469, 21.676], [1.27, 5.613, 17.739], [2.061, 0.716, 23.629], [7.314, 7.71, 23.634], [0.952, 0.724, 20.096], [5.939, 4.21, 22.16], [0.691, 4.212, 22.157], [8.607, 5.959, 23.257], [0.901, 4.171, 19.932], [7.482, 2.312, 19.6], [5.297, 4.185, 16.268], [2.255, 5.959, 19.517], [6.337, 6.204, 17.981], [4.504, 4.209, 23.684], [5.939, 0.708, 22.161], [9.752, 0.712, 23.685], [0.952, 9.831, 17.935], [2.1, 9.46, 21.675], [8.728, 0.675, 20.051], [9.755, 4.211, 23.683], [7.83, 8.922, 14.465], [1.002, 7.673, 19.947], [10.07, 2.463, 21.867], [3.737, 2.553, 17.971], [9.995, 4.081, 15.903], [8.605, 9.458, 23.259], [10.075, 9.464, 21.87], [4.822, 2.458, 21.87], [7.595, 9.524, 19.458], [1.045, 2.321, 17.957], [7.349, 5.961, 21.674], [10.073, 5.961, 21.864], [6.165, 7.762, 20.063], [4.969, 4.226, 18.308], [3.495, 4.222, 19.801], [10.425, 4.109, 17.926], [8.604, 2.46, 23.26], [4.824, 9.458, 21.867], [7.35, 9.455, 21.676], [7.314, 4.213, 23.63], [2.063, 7.709, 23.627], [4.849, 0.661, 18.206], [2.1, 5.957, 21.671], [9.805, 5.124, 14.314], [3.832, 6.002, 18.054], [4.824, 5.958, 21.867], [0.688, 0.714, 22.16], [3.472, 7.715, 19.911], [3.573, 9.259, 17.87], [6.414, 4.207, 19.902], [2.182, 9.38, 19.525], [2.357, 2.482, 19.548], [9.755, 7.709, 23.68], [6.16, 0.694, 19.961], [0.691, 7.71, 22.155], [5.942, 7.708, 22.16], [3.355, 5.958, 23.256], [3.354, 2.46, 23.258], [4.504, 7.708, 23.684], [7.602, 6.171, 19.591], [3.355, 9.457, 23.258], [7.347, 2.459, 21.677], [7.311, 0.709, 23.63], [4.856, 7.73, 18.519], [0.427, 6.495, 14.668], [2.196, 9.815, 15.892], [6.698, 2.213, 15.716], [3.407, 0.655, 19.624], [9.992, 7.717, 17.355], [2.631, 6.125, 15.657], [5.484, 9.026, 15.428], [3.205, 2.69, 15.612], [7.077, 5.567, 15.864], [8.68, 10.136, 17.754], [9.267, 0.234, 15.422], [6.088, 9.411, 18.023]]}, "run_times": ["melt and quench of 2 cells with the learned potential PET-MAD, 64 runs (156 atoms): 1,839 to 5,260 s each on 4 vCPUs (AMD EPYC, Intel Xeon).", "r²SCAN relaxation, 122 runs (156 atoms): 89 to 1,435 s each on 16 vCPUs (AMD EPYC, Intel Xeon).", "HSE06 single point, 4 runs (156 atoms): 441 to 870 s each on 16 vCPUs (AMD EPYC, Intel Xeon)."]}